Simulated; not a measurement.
{"formula": "BeCN2", "space_group": "I-4m2", "property": "spin–orbit splittings at the band edges", "method": {"name": "r²SCAN with spin–orbit coupling", "program": "dft", "known_error": "In our tests on 11 semiconductors with no atom heavier than tellurium, r²SCAN's split-off energies were typically 5% under the measured ones (in Carrier and Wei, arXiv:cond-mat/0403409), while its gaps are usually too narrow, and its spin splittings have had only one test against measurement (Sakano et al., arXiv:1205.3005)."}, "notes": ["The bands, and so the gap, were made self-consistent with spin–orbit coupling, with no atom moved.", "Coordinates of k are in the reciprocal axes of the conventional cell.", "The remaining notes are on the crystal's structure and ground state.", "The gap in r²SCAN is typically 20 to 30% too narrow, by our tests."], "caution": "The crystal's structure or ground state is in some doubt; see the notes after the results.", "values": {"r²SCAN_gap_without_the_coupling_eV": 4.13, "r²SCAN_gap_with_the_coupling_eV": 4.12, "valence_top_at": "zone-boundary point k = (0, 0, 1)", "conduction_bottom_at": "zone-boundary point k = (0.5, 0.5, 0)", "valence_spin_splitting_meV": 0, "valence_spin_splitting_coefficient_α_eV_Å": "under 0.05", "conduction_spin_splitting_meV": 0, "conduction_spin_splitting_coefficient_α_eV_Å": "under 0.05"}, "structure": {"cell": {"a": 2.97, "c": 8.571}, "sites": [["Be", "2a", 0, 0, 0], ["C", "2c", 0, 0.5, 0.25], ["N", "4f", 0, 0.5, 0.1076]], "relaxed_in": "r²SCAN", "starting_structure": "a calculated one from the Alexandria database"}, "ground_state": {"method": "r²SCAN", "program": "dft", "energy_above_hull_meV_per_atom": 57, "magnetic_order": "none"}, "notes_on_the_results": {"notes": ["Without the coupling, neither edge is a threefold level that lies clear of the other bands, so no split-off energy is given.", "Spins at the valence edge: the band's two branches lie within 1 meV of each other. Near the zone-boundary point k = (0, 0, 1) they have no splitting that is linear in k, or one with a coefficient under 0.05 eV Å.", "Spins at the conduction edge: the band's two branches lie within 1 meV of each other. Near the zone-boundary point k = (0.5, 0.5, 0) they have no splitting that is linear in k, or one with a coefficient under 0.05 eV Å. The fit gives about 0.005, which is too small to be resolved here.", "The remaining notes are on the crystal's structure and ground state.", "The crystal lies 57 meV per atom above another structure of this formula, one from our own calculations in space group Cmc2_1."]}, "run_times": {"this_property": ["r²SCAN+SOC single point with band energies (4 atoms, 243 k-points, with a search for the band edges over many further k-points): 7 s on 4 vCPUs (AMD EPYC)."]}}